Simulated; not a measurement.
{"formula": "BaTe4O9", "space_group": "C2/c", "property": "the electronic and static permittivities, Born charges and optical vibrations at Γ", "method": {"name": "the dielectric response, starting from the crystal as relaxed in r²SCAN0", "program": "our DFT code", "run_in": "r²SCAN0", "by_quantity": ["birefringence: r²SCAN0, of the electrons alone, at long wavelengths; in size", "refractive index: r²SCAN0, of the electrons alone, at long wavelengths"], "in_general": "Perturbation theory gives the electronic permittivity and, except in most magnets, the Born charges. Where it can't take the ground state's functional, another stands in. Harmonic vibrations give the ions' part. Against measurements, r²SCAN's electronic permittivity was typically 5% off (HSE06's 2%), at worst 31% high or 66% low, and the top frequency 3%. Across 120 crystals, r²SCAN's static permittivity was typically 4% off below 20, and 21% above. Our DFT code gives the electrons' response and force constants. A repeat uses VASP. Our own scripts take slopes where runs give only forces or Berry phases, impose symmetry and sum rules, find the modes, and apply Gonze and Lee's formulas.", "caveats": ["Those differ slightly, which adds to the error of any difference between the runs, and can by itself fail a check."]}, "caution": "Some of these results are doubtful; see the notes after them.", "structure": {"cell": {"a": 19.594, "b": 4.541, "c": 23.18, "beta": 113.57}, "sites": [["Ba", "8f", 0.2086, 0.2237, 0.1598], ["Te", "8f", 0.0399, 0.3188, 0.6524], ["Te", "8f", 0.0823, 0.3439, 0.5074], ["Te", "8f", 0.1124, 0.1777, 0.2805], ["Te", "8f", 0.1972, 0.0178, 0.4494], ["O", "8f", 0.0061, 0.4997, 0.0567], ["O", "8f", 0.0608, 0.293, 0.1822], ["O", "8f", 0.0903, 0.2042, 0.7449], ["O", "8f", 0.1131, 0.2575, 0.4357], ["O", "8f", 0.1257, 0.2567, 0.6413], ["O", "8f", 0.1364, 0.3217, 0.0323], ["O", "8f", 0.1668, 0.053, 0.8603], ["O", "8f", 0.2023, 0.2423, 0.2764], ["O", "8f", 0.2388, 0.1772, 0.5501]], "relaxed_in": "r²SCAN0", "starting_structure": "a measured one from the Crystallography Open Database"}, "values": {"electronic_permittivity": 3.68, "static_permittivity": null, "refractive_index": 1.918, "birefringence": 0.163, "lowest_optical_vibration_at_Γ_in_cm⁻¹": null, "highest_vibration_at_Γ_without_the_longitudinal_shift_in_cm⁻¹": null, "highest_vibration_at_Γ_with_the_longitudinal_shift_in_cm⁻¹": null}, "notes_on_the_results": {"notes": ["Our DFT code calculated the response to a field by perturbation theory in r²SCAN0, for the relaxed crystal. The field's k-mesh was a little too coarse. So the response is corrected by two thirds of the change that r²SCAN shows from that mesh to a converged one, since HSE06's electronic permittivity changed by about that share in our tests. Uncorrected, its mean is 3.66.", "Electronic permittivity ε∞, with the ions held: 3.44 along b, and from 3.52 to 4.07 in the plane of a and c, with a mean of 3.68. Well below the gap and above the vibrations, the mean gives a refractive index of 1.918, and the birefringence is 0.163.", "Born charges in e, as means over directions, with their range over an element's sites: Ba +2.76, Te +4.09 to +4.17, O −2.60 to −1.74.", "The run for the vibrations at Γ was stopped at our time limit, so neither they nor the static permittivity are given."], "on_the_method": {"caveats": ["Our DFT code calculated the response to a field by perturbation theory in r²SCAN0, for the relaxed crystal. The field's k-mesh was a little too coarse. So the response is corrected by two thirds of the change that r²SCAN shows from that mesh to a converged one, since HSE06's electronic permittivity changed by about that share in our tests."]}}, "run_times": {"this_calculation": ["Our DFT code, r²SCAN0 DFPT Γ-point phonons with their ground state, unfinished (56 atoms, 12 k-points): 10 h on 32 vCPUs (AMD EPYC).", "Our DFT code, r²SCAN0 single point (56 atoms, 5 k-points): 95 s on 16 vCPUs (Intel Xeon).", "Our DFT code, r²SCAN0 DFPT permittivity and Born charges with their ground state (56 atoms, 5 k-points): 16 min on 32 vCPUs (AMD EPYC).", "Our DFT code, r²SCAN DFPT permittivity and Born charges with their ground state (56 atoms, 5 k-points): 7.2 min on 16 vCPUs (Intel Xeon).", "Our DFT code, r²SCAN DFPT permittivity and Born charges with their ground state (56 atoms, 12 k-points, further k-points of its own for the field's response): 2.0 min on 16 vCPUs (AMD EPYC).", "Together these used 331 vCPU-hours."]}}